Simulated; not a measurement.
{"formula": "Zr6FeZn5", "space_group": "Immm", "property": "Bader charges", "method": {"name": "r²SCAN, with Bader's analysis of the density", "program": "our DFT code", "known_error": "In our tests on over 100 crystals, our DFT code's and VASP's mean charges of an element differed by 0.01 e in the median, and by about 0.3 e at most, in perchlorates, where our DFT code's match a calculation with all the electrons."}, "notes": ["A Bader charge is not an oxidation state: in a salt it's usually smaller, and in an alloy it also counts how the atoms share the space.", "Our own script averages the atoms' charges, and gives any maximum of the density on a bond between two like atoms of a non-metal or metalloid to those atoms.", "Electrons between the atoms, as in an electride, count as an atom's unless the density has a maximum there.", "The remaining notes are on the crystal's structure and ground state.", "r²SCAN puts the magnetic metals Cr, Fe and Co too low in energy beside many of their compounds, so one that has been made can seem unstable, most of all where that element is among its competing phases.", "r²SCAN can give a metal moments that are too large, or that the real one lacks, and can choose the wrong order."], "structure": {"cell": {"a": 4.684, "b": 6.605, "c": 14.048}, "sites": [["Zr", "4g", 0, 0.2432, 0], ["Zr", "8l", 0, 0.2541, 0.3368], ["Fe", "2b", 0, 0.5, 0.5], ["Zn", "2c", 0.5, 0.5, 0], ["Zn", "4i", 0, 0, 0.1707], ["Zn", "4j", 0.5, 0, 0.3327]], "relaxed_in": "r²SCAN", "starting_structure": "a calculated one from the Alexandria database"}, "values": {"mean_charges_e": {"Zr": 1.15, "Fe": -1.37, "Zn": -1.1}, "mean_basin_volumes_Å3": {"Zr": 16.4, "Fe": 20.1, "Zn": 19.7}}, "ground_state": {"method": "r²SCAN", "program": "our DFT code", "energy_above_hull_meV_per_atom": 35, "magnetic_order": "ferrimagnetic"}, "run_times": {"this_property": ["Our DFT code, r²SCAN single point with Bader charges (12 atoms, 480 k-points, spin-polarised): 89 s on 16 vCPUs (Intel Xeon)."]}}